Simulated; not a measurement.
{"formula": "V2MoCr", "space_group": "F-43m", "property": "plasma frequency and Fermi velocity", "method": {"name": "r²SCAN", "program": "The DFT code and BoltzTraP2 26.3.1", "known_error": "In our tests on 28 metals, its plasma frequencies missed the measured ones by 13% in the median and were mostly too high, most of all in the magnets Fe and FeSn, at 1.7 and 2.6 times the measured."}, "notes": ["BoltzTraP2 interpolated the bands from 145 irreducible k-points. The sums over the Fermi surface are at 300 K, without spin–orbit coupling. The plasma frequency is Drude's, unscreened. All electrons are taken to have one mean free path λ, which isn't calculated. Correlations that make electrons heavier are left out.", "The remaining notes are on the crystal's structure and ground state.", "r²SCAN puts the magnetic metals Cr, Fe and Co too low in energy beside many of their compounds, so one that has been made can seem unstable, most of all where that element is among its competing phases."], "values": {"plasma_frequency_eV": 7.12, "rms_fermi_velocity_1e5_m_per_s": 5.23, "resistivity_times_mean_free_path_1e-16_ohm_m2": 5.85}, "structure": {"cell": {"a": 5.965}, "sites": [["V", "4a", 0, 0, 0], ["V", "4c", 0.25, 0.25, 0.25], ["Mo", "4b", 0.5, 0.5, 0.5], ["Cr", "4d", 0.75, 0.75, 0.75]], "relaxed_in": "r²SCAN", "starting_structure": "a calculated one from the Open Quantum Materials Database"}, "ground_state": {"method": "r²SCAN", "program": "dft", "energy_above_hull_meV_per_atom": 81, "magnetic_order": "none"}, "notes_on_the_results": {"notes": ["On their own k-mesh, these sums have 0.94 states per eV and atom at the Fermi level.", "The remaining notes are on the crystal's structure and ground state.", "Another structure of this formula, one built by analogy with a form of V₂WMo, in space group Fm-3m, lies 20 meV per atom below the crystal."]}, "run_times": {"this_property": ["r²SCAN single point with band energies, 3 runs (4 atoms, 1,024 k-points): from 6 s (bands at 145 k-points) to 10 s (bands at 320 k-points) on 4 vCPUs, summing to 26 s.", "BoltzTraP2, band interpolation and Boltzmann transport, 2 runs (4 atoms, 5 bands): 11 s (56 irreducible k-points) and 14 s (145 irreducible k-points) on 4 vCPUs (AMD EPYC).", "Together these used 3.4 vCPU-minutes."]}}